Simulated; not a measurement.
{"formula": "Pd2ZrSn", "space_group": "Fm-3m", "property": "relaxed structure and ground state", "method": {"name": "B3LYP", "program": "dft", "in_general": "The crystal is relaxed with density functional theory in a plane-wave PAW code, using B3LYP, a hybrid functional that was fitted to molecules, with a fifth of exact exchange, with spin. DFT starts from a learned potential's guess (PET-MAD or PET-OMat) where that lies near the starting structure, and from the starting structure too where the guess goes far. A few collinear magnetic orders are tried wherever a moment survives, and the relaxation keeps the starting symmetry unless such an order lowers it. All this is at 0 K, for perfectly ordered crystals, without zero-point energy, spin–orbit coupling, a Hubbard U or long-range dispersion forces. Here r²SCAN relaxes each crystal first and searches its magnetic orders. B3LYP then relaxes it again on a coarser k-mesh, and its energy is corrected to the usual mesh by the change that r²SCAN shows between the two. In HSE06, where we tested it, that leaves an error of about 2 meV per atom in an insulator, and up to 20 in a metal. Where both functionals give a crystal no moments and a gap of over 0.15 eV, and r²SCAN shows that the coarser mesh displaces its structure, that is corrected in the same way."}, "notes": ["B3LYP began from r²SCAN's result, and ran on a coarser k-mesh. Its energy is corrected to the usual mesh by the change that r²SCAN shows between the two, which in a metal leaves it uncertain by 5 to 20 meV per atom."], "values": {"volume_Å3_per_atom": 18.62, "density_g_per_cm3": 9.42, "formation_energy_eV_per_atom": -0.779, "band_gap_eV": 0.0, "magnetic_order": "none"}, "structure": {"cell": {"a": 6.679}, "sites": [["Pd", "8c", 0.25, 0.25, 0.25], ["Zr", "4a", 0, 0, 0], ["Sn", "4b", 0.5, 0.5, 0.5]], "relaxed_in": "B3LYP", "starting_structure": "a calculated one from the Materials Cloud three-dimensional crystals database, as copied in the data set Massive Atomic Diversity", "before_relaxation": {"space_group": "Fm-3m", "cell": {"a": 6.542}, "sites": [["Pd", "8c", 0.25, 0.25, 0.25], ["Zr", "4a", 0, 0, 0], ["Sn", "4b", 0.5, 0.5, 0.5]]}}, "notes_on_the_results": {"notes": ["Relaxed Pd₂ZrSn: space group Fm-3m, 4 atoms in the primitive cell, 18.62 Å³ per atom, 9.42 g/cm³", "Neighbours: Pd has 4 Sn at 2.89 Å, 4 Zr at 2.89 Å and 6 Pd at 3.34 Å. Zr has 8 Pd at 2.89 Å and 6 Sn at 3.34 Å. Sn has 8 Pd at 2.89 Å and 6 Zr at 3.34 Å.", "Formation energy: −0.779 eV per atom, from fcc Pd (space group Fm-3m, ferromagnetic in the lowest state that our search found in B3LYP, unlike the real metal), hcp Zr (space group P6_3/mmc) and grey Sn (space group Fd-3m).", "Magnetism: no moments. No lower state with moments came from a search in r²SCAN, or from a start with high spins in B3LYP.", "r²SCAN had relaxed the crystal to 17.91 Å³ per atom.", "Band gap (B3LYP): none, so it is a metal."]}, "run_times": {"this_calculation": ["r²SCAN single point, 10 runs: from 3 s (4 atoms, 7×7×7 k-mesh) to 13 s (8 atoms, 256 k-points, spin-polarised, light settings) on 4 vCPUs (AMD EPYC), summing to 70 s.", "r²SCAN relaxation, 2 runs (4 atoms): 6 s (8×8×8 k-mesh, 5 steps) and 10 s (14×14×14 k-mesh, 3 steps) on 4 vCPUs (AMD EPYC).", "B3LYP single point, 3 runs (4 atoms, 7×7×7 k-mesh): from 23 s to 69 s (spin-polarised) on 16 vCPUs, summing to 2.5 min.", "B3LYP relaxation (4 atoms, 7×7×7 k-mesh, 5 steps): 1.9 min on 16 vCPUs (Intel Xeon).", "Together these used 76 vCPU-minutes."]}}